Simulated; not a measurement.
{"molecule": "SeMe", "what": "The cross section and rate for the ionisation of methylselenium by electrons, with its polarisability, in the gas", "formula": "CH3Se", "ligands": {"Me": "methyl"}, "about": "Each species is calculated as one molecule in vacuum, in its lowest form found. Molecules are chosen to fill series, and some have never been made.", "series": ["The ions of MMe, in the gas", "The ions of SeX, in the gas"], "method": {"structure": "The lowest form found of the neutral, a doublet, from starts that the learned potential OrbMol-v2 proposed. It was relaxed in ωB97X-D3(BJ), in PySCF.", "cross_section": "The binary-encounter-Bethe (BEB) model of Kim and Rudd (Phys. Rev. A 50, 3954), a formula with no fitted constant, on the binding and kinetic energies of Hartree–Fock orbitals from PySCF 2.15.1. Those are in def2-TZVP. The level with the largest share (95%) of the orbital that ωB97X-D3(BJ)'s ion lacks is moved to ωB97M-V's vertical ionisation energy, as is any that lies above that, and the others keep Hartree–Fock's energies, which are often too deep. The rates depend strongly on those levels, so they're rougher than the peak. It's the total over all the ions that a collision gives, but leaves out excitation followed by autoionisation. Orbitals of like energies are listed together. Atoms beyond Ne have that basis uncontracted, and SBKJC core potentials, after Huo and Kim (Chem. Phys. Lett. 319, 576). Ionisation from those cores is left out.", "on_G₀W₀'s_levels": "The same sum, on ωB97X-D3(BJ)'s orbitals in that basis, with their binding energies from PySCF's G₀W₀ (density-fitted, by analytic continuation), and with no level moved. Each estimates a band of the photoelectron spectrum, without spin–orbit coupling, though beyond about 20 eV a real band often breaks up into satellites. Levels that DFT puts deeper than 40 eV only keep DFT's energies, and are marked so. A level's make-up is Löwdin's, in the free atoms' orbitals. Each spin has levels of its own, which only roughly stand for the ion's multiplets.", "dipole_and_polarisability": "ωB97M-V without its VV10 term, in PySCF, with all electrons in x2c-TZVPPall and diffuse functions. The polarisability is the electronic part alone, from the dipole in small static fields."}, "checks_against_measurements": ["On 13 measured peak cross sections of main-group molecules (etchants, CO2 and halides of Si, Ga, Ge and Sn), BEB on Hartree–Fock's levels is off by a mean of 1.54 Å² (20.6%), and it misses the limits that were set beforehand (20% in values, 50% in their differences, and 85% of those with the right sign). Its mean signed error is -9.8%, and its largest is 3.71 Å². Its differences between related molecules are 38% off, and 10 of the 11 that are clearly not zero have the right sign. On those 13, BEB on G₀W₀'s levels is off by 22.7%, and misses the limits too. On 7 more (alcohols, oxides of nitrogen and C2H2), which are too few to judge, the two are off by 12.5% and 20.6%, or 16.1% and 19.5% with a rough value for SiMe4.", "The rates, and the cross sections away from the peak, aren't checked.", "On 240 measured photoelectron bands up to 20 eV, of 50 small closed-shell molecules with no metal (matched in order), G₀W₀ is off by a mean of 0.24 eV (1.6%) and at most 1.0 eV, which passes the limit of 3% that was set beforehand. On 58 measured first bands of closed shells, many with heavy atoms, G₀W₀ is off by a mean of 0.15 eV (1.3%) and at most 0.5 eV, which passes the limit of 3% that was set beforehand. Radicals' aren't checked.", "On 16 measured polarisabilities (of hydrides, halides, three metallocenes and OsO4), ωB97M-V is off by a mean of 0.31 Å³ (3.6%), which passes the limit of 6% that was set beforehand, as do its trends. It had no case like this one, so this counts as unchecked."], "vertical_ionisation_energy_eV": {"ωB97M-V": 8.87, "PBE0-D3(BJ)": 8.83, "r²SCAN-D4": 8.83, "B2GP-PLYP-D3(BJ)": 8.83, "CCSD(T)": 8.87}, "Hartree–Fock_orbitals_[binding_eV,kinetic_eV,electrons]": [[8.8, 16.2, 1, "moved to the ionisation energy"], [9.3, 16.6, 1], [11.0, 17.9, 1], [12.4, 22.8, 1], [12.7, 22.8, 1], [15.8, 25.8, 1], [16.1, 25.2, 3], [21.3, 18.2, 1], [23.2, 22.3, 1], [27.1, 28.5, 1], [27.7, 23.7, 1], [306.4, 436.0, 2]], "BEB_cross_section_Å²": {"10 eV": 0.221, "12 eV": 0.774, "15 eV": 1.8, "20 eV": 3.48, "30 eV": 5.65, "50 eV": 7.15, "70 eV": 7.25, "100 eV": 6.79, "200 eV": 5.1, "500 eV": 2.86, "1000 eV": 1.71}, "its_peak": {"eV": 62, "Å²": 7.28}, "BEB_rate_coefficient_for_Maxwellian_electrons_m³_per_s": {"kT = 2 eV": {"value": 3.7e-16, "with_the_methods'_highest_and_lowest_ionisation_energies": [3.7e-16, 3.8e-16]}, "kT = 3 eV": {"value": 2.5e-15, "with_the_methods'_highest_and_lowest_ionisation_energies": [2.5e-15, 2.5e-15]}, "kT = 5 eV": {"value": 1.3e-14, "with_the_methods'_highest_and_lowest_ionisation_energies": [1.3e-14, 1.4e-14]}, "kT = 10 eV": {"value": 6e-14, "with_the_methods'_highest_and_lowest_ionisation_energies": [6e-14, 6e-14]}}, "on_G₀W₀'s_levels": {"G₀W₀_levels_[binding_eV,kinetic_eV,electrons,make-up]": [[8.7, 16.6, 1, "95% Se 4p"], [9.2, 16.9, 1, "95% Se 4p"], [10.3, 18.0, 1, "93% Se 4p"], [12.2, 23.6, 1, "47% Se 4p, 36% C 2p"], [12.5, 23.6, 1, "48% Se 4p, 36% C 2p"], [15.1, 25.8, 3, "59% C 2p, 34% H 1s"], [15.3, 25.2, 1, "57% C 2p, 33% H 1s"], [19.7, 20.9, 1, "57% Se 4s"], [20.6, 23.8, 1, "47% Se 4s"], [24.0, 26.6, 1, "42% C 2s, 26% H 1s"], [24.3, 23.4, 1, "37% Se 4s, 35% C 2s"], [280.3, 435.5, 2, "99% C 1s", "DFT's"]], "BEB_cross_section_Å²": {"10 eV": 0.259, "12 eV": 0.892, "15 eV": 1.98, "20 eV": 3.83, "30 eV": 6.2, "50 eV": 7.74, "70 eV": 7.8, "100 eV": 7.27, "200 eV": 5.43, "500 eV": 3.04, "1000 eV": 1.81}, "its_peak": {"eV": 61, "Å²": 7.85}, "BEB_rate_coefficient_for_Maxwellian_electrons_m³_per_s": {"kT = 2 eV": 4.3e-16, "kT = 3 eV": 2.8e-15, "kT = 5 eV": 1.5e-14, "kT = 10 eV": 6.6e-14}, "agreement": "Its first level, at 8.74 eV, is within 1% of ωB97M-V's vertical ionisation energy without its spin–orbit shift. Its peak is 8% above that on Hartree–Fock's levels, and its rate at kT = 3 eV is 13% above theirs."}, "in_ωB97M-V": {"dipole_moment_D": 1.43, "mean_polarisability_Å³": 6.24}, "atoms_in_ωB97X-D3(BJ)_Å": "Se 0.000 0.000 0.000; C -0.359 -0.456 -1.843; H -1.315 -0.046 -2.162; H 0.435 0.002 -2.440; H -0.326 -1.534 -1.987", "run_times": ["ωB97X-D3(BJ) relaxations of a neutral species, with its vibrations, and its single points in four functionals and with spin–orbit coupling, and its ions at that structure, its Hartree–Fock orbitals and its dipole in small fields, in PySCF (5 atoms): 182 s on 4 vCPUs (AMD EPYC).", "ωB97X-D3(BJ) single points of a neutral and its cation, with the neutral's Hartree–Fock orbitals and G0W0 levels, in PySCF (5 atoms): 18 s on 4 vCPUs (AMD EPYC)."]}